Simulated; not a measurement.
{"defect": "a dangling bond on N, backed by three Ga", "passivant": "S in place of the N", "place": "1.2 Å into the GaN from interface 2, the N face, (000-1), of GaN under Al₂SiO₅", "stack": "Al₂SiO₅ on GaN(0001)", "series": ["one dangling bond's passivants (at H166, a dangling bond on N, backed by three Ga) in a stack of Al₂SiO₅ on GaN(0001), by the passivant", "S in place of the N on the dangling bonds in a stack of Al₂SiO₅ on GaN(0001)"], "model": "The clean cell has 275 atoms and is 11.5 × 11.5 Å in the plane. It repeats 13 Å of GaN and 11 Å of amorphous Al₂SiO₅, with no vacuum. The cell is a periodic stack of 13 Å of GaN(0001), at its own r²SCAN lattice in the plane, and 11 Å of amorphous Al₂SiO₅, of about 2.8 g/cm³. The channel's two faces have 14 Ga–O, 7 N–Al, 5 N–Si, 3 N–H and 1 Ga–H bonds. The film has just enough oxygen to close every shell. The learned potentials NEP89 and PET-MAD melted the film and cooled it over about 110 ps, with restraints that kept the faces' chosen bonds, the layers and a small dipole, and kept it from crystallising. It was chosen from several such quenches for a clean gap and a weak field in the channel, in r²SCAN. r²SCAN made and undid 12 defects in it, to let it settle, and relaxed its atoms and its period. A real interface has many local structures, and this is only one model.", "method": "Plane-wave PAW DFT in our DFT code, with waves that fade out about a cutoff of 510 eV and end at 561, the one k-point (¼, ¼, ¼) and 0.01 eV of Gaussian smearing. The meta-GGA r²SCAN and the screened hybrid HSE06 each relaxed all the atoms, at a fixed lattice. The learned potential PET-MAD, which knows no charge, relaxed 12 starts of the bare defect and 17 with the passivant, and proposed their forms. Rough neutral single points, and then the relaxed states' orbitals, suggested which charges could be stable with the Fermi level between about -0.9 and 4.8 eV on HSE06's scale below. No charge past ±4 was tried, nor past ±2 in a cell that differs from the clean one only by an O atom or an added H. r²SCAN relaxed the likeliest forms, and any that were built by rule, with the charge +1, 0 or −1 when bare and +2, +1 or 0 with the passivant. HSE06 relaxed the lowest of them, and further starts. Each charge's lowest state was then solved again with a free spin and a search for lower electronic states. A charge counts only if it stays at the defect, and its periodic images are removed by this study's own solution of Komsa and Pasquarello's model for layered dielectrics. The single points are only of the charges that HSE06 holds. So small a cell can't show a shallow level. A layer's band edges are calculated apart, in the same functional on a k-mesh, and lined up by the potential at its inner atoms. They are the bulk material's, and lack a thin layer's confinement, though a monolayer's are those of the lone sheet. A crystal's have r²SCAN's shift from spin–orbit coupling, which nothing else has, and a glass's lie in the tails of its bands. No energy has vibrations or temperature.", "known_errors": "Against 10 measured activation energies of H₂'s reaction with dangling bonds and of the H's loss, with zero-point terms, HSE06 was 0.35 eV off on average (16% of their size). That missed our marks, but beat predicting no change between like cases. The others' mean misses were: HISS 0.36 eV (17%), r²SCAN 0.39 eV (18%). At the Si and Ge of a channel, its barriers counted from H₂ in the gas were on average 0.33 eV too low (21%), and its energies to free an H atom 0.48 eV too high (18%). Some of the measured barriers count from H₂ dissolved in the oxide, which could move that first error by 0.1 eV (6%) either way. Those are all in Si, SiGe, SiC or SiO₂, and no other material's, passivant's or step's energy was checked. r²SCAN's anharmonic X–H stretches were on average 2.6% from 12 measured ones, some of them on free surfaces. That failed our check, as it did no better between like cases than predicting no change. Against 10 measured levels of dangling bonds at Si and SiC under SiO₂, HSE06 was 0.58 eV off on average (28% of the gap). That failed our check, as it did no better between like cases than predicting no change. On Si its +1/0 levels were on average 0.31 eV too low (28%), and its 0/−1 levels 0.13 eV too high (12%). On SiC those of a C adatom over a second-layer C, which may not be the measured centre, were 2.01 eV too high (62%). On the hollow site, which was tried afterwards, its +1/0 level was 0.43 eV too low (13%), and its 0/−1 level 0.92 eV too high (28%). Against 46 measured levels of main-group defects in bulk crystals, placed in the middle of such stacks' channels, HSE06 gave a value for 43, and was 0.13 eV off on average (7% of the gap). That missed our marks, but beat predicting no change between like cases. Against 24 measured levels of transition metals placed likewise, HSE06 was 0.18 eV off on average (13% of the gap). That passed our check. Against 9 measured levels in insulators, which are less surely assigned, HSE06 gave a value for 7, and was 0.54 eV off on average (8% of the insulator's calculated gap), mostly too low. That missed our marks, but beat predicting no change between like cases. Against 36 measured valence offsets at insulators, HSE06 was 0.73 eV off on average (36% of their size), mostly too low. That missed our marks, but beat predicting no change between like cases. HSE06's isotropic hyperfine couplings were a median of 22% from 9 measured ones. That missed our marks, but beat predicting no change between like cases. A 4×4 k-mesh moved r²SCAN's formation energies of seven defects by up to 0.03 eV (about 1%) in a stack on Si that is 12 Å wide, and a Si vacancy's by 0.18 eV (about 5%) in one of 11 Å. The search for forms had one round unless the method says two, and it can miss a lower one, above all in a glass. After one round, a harder search put some charge over 0.1 eV lower in r²SCAN in 18 of 70 random defects, by 0.55 eV on average (19% of those formation energies) and up to 1.3. After two, a third round did so in 8 of 50 others, by 0.47 eV on average (23% of those formation energies) and up to 1.0. A state with fewer than two unpaired electrons had our DFT code's light search for lower electronic states, and its standard one lowered none of 180 such states. In 139 defects, VASP's r²SCAN levels on the same structures differed by 0.02 eV on average (0.8% of the first layer's HSE06 gap). In 73 cases drawn at random, a wider search from another seed found a passivated form over 0.1 eV lower in r²SCAN for 21, by up to 3.44 eV (74% of its binding energy). In 69 cases, VASP's r²SCAN binding energy on the same structures differed by 0.03 eV on average (0.5%).", "notes": ["With the passivant: Other charges were tried only in r²SCAN, which gave none that HSE06 took up. This cell can't show a shallow level."], "conventions": "Edges, levels and orbitals count from each functional's own valence edge of GaN, where that layer comes nearest to the bare defect. A built-in field makes that edge vary with depth, which moves any energy that changes the charge. A binding energy is what it takes to remove the passivant, and a reaction energy is negative where passivation gives energy off. A solid element has its r²SCAN structure, a dense k-mesh, and no spin unless it's Cr, Mn, Fe, Co or Ni. An energy at an edge or at mid-gap has the Fermi level there in GaN, and each defect in its lowest held charge. Atoms keep their numbers in the clean stack, added ones follow those, and z runs across the layers. Each near atom is at its periodic image nearest the defect, so a bond may cross the cell's edge. An IAO charge is an atom's charge in our DFT code's intrinsic atomic orbitals.", "band_edges_eV": {"HSE06": {"GaN": {"valence": 0.0, "conduction": 3.21}, "amorphous Al₂SiO₅": {"valence": -0.95, "conduction": 4.77}}, "HISS": {"GaN": {"valence": 0.0, "conduction": 4.06}, "amorphous Al₂SiO₅": {"valence": -1.19, "conduction": 5.57}}, "TASK": {"GaN": {"valence": 0.0, "conduction": 3.11}, "amorphous Al₂SiO₅": {"valence": -0.77, "conduction": 5.75}}, "r²SCAN": {"GaN": {"valence": 0.0, "conduction": 2.36}, "amorphous Al₂SiO₅": {"valence": -0.7, "conduction": 3.91}}, "G₀W₀ from HSE06, in the bulk crystal, on HSE06's scale, with no like correction to the defect's levels": {"known_error": "G₀W₀'s edges aren't shown to be better than the hybrids'. It has no vertex terms or vibrations, its gap of Si is 1.41 eV, or 26% over the 1.12 measured at room temperature, and a start from r²SCAN made seven crystals' gaps 6 to 15% narrower.", "GaN": {"valence": -0.8, "conduction": 3.11}}}, "reaction_energy_at_mid-gap_eV": {"exchanging atoms with orthorhombic S₈ and N₂ molecules": {"HSE06": -1.92, "HISS": -1.98, "r²SCAN": -1.64}}, "effect on the gap of GaN": {"bare, it has a deep level in the gap; with the passivant, it is neutral across the gap": ["HSE06", "HISS", "r²SCAN"]}, "lowest_held_charges_as_the_Fermi_level_rises_through_that_gap": {"bare": {"HSE06": ["0", "−1"], "HISS": ["0", "−1"], "TASK": ["0", "−1"], "r²SCAN": ["0", "−1"]}, "passivated": {"HSE06": ["0"], "HISS": ["0"], "r²SCAN": ["0"]}}, "charge_transition_levels_eV": {"bare": {"0/−1": {"HSE06": 1.37, "HISS": 1.81, "TASK": 0.84, "r²SCAN": 0.84}}, "passivated": "No deep level was found."}, "agreement_of_the_functionals": {"all_give_the_reaction_with_the_elements_one_sign": true, "all_give_one_effect_on_the_gap": true}, "bare_at_mid-gap_in_HSE06": [{"charge": "−1", "net_spin_moment_mu_B": 0, "atoms": [{"atom": "N2", "bonds_angstrom": {"Ga20": 1.851, "Ga23": 1.861, "Ga17": 1.862}, "bond_angles_degrees": [112.5, 113.0, 114.4], "iao_charge": -0.92, "iao_charge_in_the_clean_stack": -0.82}], "largest_move_of_a_host_atom_angstrom": {"within 5 Å": 0.26, "beyond": 0.12}, "localised_orbitals": [{"eV": 0.85, "spin": "both", "filling": 1.0, "share_on_the_near_atoms": 0.91, "largest_shares": {"N2": 0.63}}], "included_correction_for_periodic_images_eV": 0.12}], "passivated_in_HSE06": [{"charge": "0", "net_spin_moment_mu_B": 0, "atoms": [{"atom": "S276", "bonds_angstrom": {"Ga20": 2.247, "Ga23": 2.273, "Ga17": 2.278}, "bond_angles_degrees": [98.2, 99.1, 99.3], "iao_charge": -0.18}], "new_bonds_angstrom": {"Ga17–S276": 2.28, "Ga20–S276": 2.25, "Ga23–S276": 2.27}, "largest_move_of_a_host_atom_angstrom": {"within 5 Å": 0.39, "beyond": 0.18}, "included_correction_for_periodic_images_eV": 0.0, "near_atoms_angstrom": {"S276": [0.0, 0.0, 0.0], "Ga20": [1.94, 0.58, 0.97], "Ga23": [-0.33, -1.97, 1.08], "Ga17": [-1.42, 1.32, 1.2], "O259": [-2.4, -0.81, -1.76], "O257": [0.6, 2.61, -1.65], "N5": [-2.16, -2.32, 0.54], "N3": [-0.89, 3.05, 0.61], "O186": [1.74, -1.88, -1.99], "N6": [3.15, -0.75, 0.19], "N1": [-3.14, 0.71, 0.57], "Al229": [-1.02, 2.86, -1.24], "N7": [2.29, 2.35, 0.35], "N9": [1.02, -3.16, 0.44], "Si221": [-2.13, -2.29, -1.24], "O204": [-0.72, -2.86, -1.66], "N35": [1.85, 0.49, 2.95]}}], "charges_tried_and_not_held_with_the_passivant": {"r²SCAN": {"+2": "a hole lay in the stack's own filled states, wholly or in part", "+1": "the charge or a change of bonds went elsewhere in the stack"}}, "run_times": ["r²SCAN relaxation in our DFT code, 4 runs (274 to 275 atoms): 88 to 212 s each on 16 vCPUs (AMD EPYC).", "search of the defect's forms with the learned potential PET-MAD, 2 runs (274 atoms): 142 to 166 s each on 16 vCPUs (AMD EPYC, Intel Xeon).", "r²SCAN single point with a search for lower states in our DFT code, 4 runs (274 to 275 atoms): 134 to 486 s each on 16 vCPUs (AMD EPYC).", "r²SCAN rough single points on the proposed forms in our DFT code, 3 runs (274 atoms): 28 to 137 s each on 16 vCPUs (AMD EPYC, Intel Xeon).", "HSE06 relaxation in our DFT code (275 atoms): 426 s on 16 vCPUs (AMD EPYC).", "HSE06 single point with a search for lower states in our DFT code, 4 runs (274 to 275 atoms): 41 to 66 s each on one H200.", "HSE06 relaxation in our DFT code, 2 runs (274 atoms): 16 to 24 s each on one H100.", "HSE06 relaxation in our DFT code, 2 runs (274 atoms): 18 to 32 s each on one H200.", "HISS single point with a search for lower states in our DFT code, 2 runs (274 atoms): 54 to 58 s each on one H200.", "HISS single point with a search for lower states in our DFT code, 2 runs (274 to 275 atoms): 55 to 75 s each on one H100.", "TASK single point with a search for lower states in our DFT code, 3 runs (274 to 275 atoms): 131 to 227 s each on 16 vCPUs (AMD EPYC).", "r²SCAN relaxation in our DFT code, 9 runs (274 atoms): 12 to 29 s each on one H100.", "r²SCAN single point with a search for lower states in our DFT code (274 atoms): 13 s on one H100.", "HSE06 single point with a search for lower states in our DFT code (274 atoms): 39 s on one H100."]}